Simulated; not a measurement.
{"formula": "Ba2Cu(BO3)2", "space_group": "C2/m", "property": "relaxed structure and formation energy", "method": {"name": "r²SCAN", "program": "dft", "known_error": "On oxides and halides in our tests, it missed measured formation enthalpies by 0.07 eV per atom and volumes by 1% on average. Its competing phases and elements may have used any of our builds. Put on one zero, their energies agreed within 0.13 meV per atom in nine of ten, but about one magnetic run in fifty ended in another state."}, "notes": ["A learned potential took the relaxation's first steps, and DFT finished it. No distortion of lower symmetry was looked for, except any that an order of spins or orbitals brings, so the crystal may be unstable against one.", "The hull is built from a list of measured and predicted phases of these elements, in the same method. Most of those were relaxed by a learned potential and then loosely by DFT, which in a few left the potential's cell as it was.", "In our tests the cohesive energies of 22 transition metals missed by 0.4 eV per atom on average, and a compound carries its elements' errors in proportion.", "A label such as O1 counts that element's sites, in the structure's order.", "The formation energy is relative to bcc Ba, fcc Cu, α-rhombohedral B and O₂ molecules.", "Its gap is called direct or indirect in the zone of the magnetic cell, which is twice as large as the crystal's primitive cell and folds its bands.", "r²SCAN can choose the wrong magnetic order, or give one to a crystal that really has none."], "caution": "Some of these results are doubtful; see the notes after them.", "structure": {"cell": {"a": 10.695, "b": 5.044, "c": 6.171, "beta": 115.59}, "sites": [["Ba", "4i", 0.1945, 0, 0.6961], ["Cu", "2a", 0, 0, 0], ["B", "4i", 0.4816, 0, 0.2233], ["O", "4i", 0.3447, 0, 0.1709], ["O", "8j", 0.0561, 0.2644, 0.255]], "relaxed_in": "r²SCAN", "before_relaxation": {"source": "a calculated one from the Alexandria database", "space_group": "C2/m", "cell": {"a": 11.089, "b": 5.062, "c": 6.312, "beta": 117.08}, "sites": [["Ba", "4i", 0.1946, 0, 0.7006], ["Cu", "2a", 0, 0, 0], ["B", "4i", 0.4891, 0, 0.2246], ["O", "4i", 0.3552, 0, 0.1713], ["O", "8j", 0.0638, 0.2655, 0.2577]]}}, "values": {"formation_energy_eV_per_atom": -2.588, "energy_above_hull_meV_per_atom": 6, "cohesive_energy_eV_per_atom": 5.99, "band_gap_eV": 1.79, "gap_is_direct": true, "least_direct_gap_eV": 1.79, "density_g_per_cm3": 5.04, "volume_Å3_per_atom": 13.65, "magnetic_order": "antiferromagnetic", "kind_of_order_is_decided_in_this_method": true, "net_moment_μB_per_formula_unit": 0.0, "dimensions_of_bonding": 3, "is_polar": false, "nearest_neighbours_Å": {"B–O": 1.36, "Cu–O": 1.95, "Ba–O": 2.66}, "neighbours": {"Ba": "9 O at 2.66 to 3.12 Å", "Cu": "4 O at 1.95 Å [CuO₄ square, angles 86 to 94°]", "B": "3 O (1 at 1.36 and 2 at 1.40 Å)", "O1": "1 B at 1.36 Å and 3 Ba (1 at 2.66 and 2 at 2.74 Å)", "O2": "1 B at 1.40 Å, 1 Cu at 1.95 Å (B–O–Cu 121°) and 3 Ba (1 at 2.81, 1 at 2.82 and 1 at 3.12 Å)"}, "shortest_distances_of_other_pairs_Å": {"Ba–B": 3.28, "Ba–Cu": 3.35, "Ba–Ba": 3.8}, "lowest_mixture_of_other_formulas": [{"formula": "Ba3(BO3)2", "space_group": "C2/c", "share_of_atoms": 0.5, "formation_energy_eV_per_atom": -3.026, "structure_is_from": "our own calculations"}, {"formula": "BaB2O4", "space_group": "P2_1/c", "share_of_atoms": 0.318, "formation_energy_eV_per_atom": -2.903, "structure_is_from": "our own calculations"}, {"formula": "CuO", "space_group": "C2/c", "share_of_atoms": 0.182, "formation_energy_eV_per_atom": -0.771, "structure_is_from": "the Materials Project"}], "energy_above_that_mixture_meV_per_atom": -11}, "measured": ["Measured on Ba2CuB2O6 (Pnma): volume 14.30 Å³/atom (diffraction)."], "notes_on_the_results": {"notes": ["Through its 9 O, Ba shares a face with 1 Ba, edges with 4 Ba, 2 Cu and 3 B, and corners with 6 Ba, 2 Cu and 3 B. Through its 4 O, Cu shares edges with 4 Ba, and corners with 4 Ba and 4 B. Through its 3 O, B shares edges with 3 Ba, and corners with 3 Ba and 2 Cu.", "The crystal lies 6 meV per atom above another structure of this formula, one from the Materials Project in space group Pnma. That structure has a formation energy of −2.594 eV per atom and 14.4 Å³ per atom, and is listed with 88 atoms in its primitive cell. On its own mesh of k-points, that structure's gap is 1.6 eV in r²SCAN (a full calculation may find another magnetic order, and a gap that differs by about 1 eV). The Materials Project or the COD lists a sample in that space group.", "The BaB₂O₄ in the mixture lies 8 meV per atom below a measured form, which is in space group R3c (COD 2015570).", "Without a U, the gap in r²SCAN of a compound with moments on an open d shell can be several times too narrow."]}, "run_times": {"relaxation_and_ground_state": ["The learned potential PET-MAD, first guess at the structure, which DFT may not use (11 atoms): 12 s on 4 vCPUs (AMD EPYC).", "r²SCAN single point, 4 runs (11 atoms): from 8 s (120 k-points, light settings) to 14 s (128 k-points, spin-polarised, light settings) on 4 vCPUs (AMD EPYC), summing to 48 s.", "r²SCAN single point, 7 runs (spin-polarised): from 8 s (22 atoms, 60 k-points, light settings) to 32 s (22 atoms, 144 k-points) on 16 vCPUs (AMD EPYC), summing to 95 s.", "r²SCAN relaxation, 2 runs (spin-polarised): 14 s (11 atoms, 120 k-points, 7 steps) and 15 s (22 atoms, 36 k-points, 6 steps) on 16 vCPUs (AMD EPYC).", "r²SCAN single point with band energies, 2 runs (22 atoms, 144 k-points, spin-polarised): 34 s (bands at 54 k-points) and 45 s (bands at 117 k-points) on 16 vCPUs (AMD EPYC).", "Together these used 58 vCPU-minutes."]}}